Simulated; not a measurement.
{"formula": "Cs2MnSnO4", "space_group": "I-4", "property": "band gap", "method": {"name": "HSE06, without phonons or spin–orbit coupling, but for the values that name the coupling", "program": "dft", "known_error": "In our tests on eight chalcogenides of divalent manganese, HSE06 missed the measured gap by 0.3 eV on average, and was about 1 eV too narrow in the one oxide."}, "notes": ["Whether the gap is direct is judged in the zone of the magnetic cell, which is twice as large as the crystal's primitive cell and folds its bands.", "Excitations within a partly filled d shell can absorb light far below this gap.", "That is with the moments along c, and is only an estimate, since a magnet's band edges may be other states in the two methods.", "The remaining notes are on the crystal's structure and ground state.", "r²SCAN+U can choose the wrong magnetic order, or give one to a crystal that really has none."], "structure": {"cell": {"a": 6.256, "c": 8.334}, "sites": [["Cs", "2a", 0, 0, 0], ["Cs", "2c", 0, 0.5, 0.25], ["Mn", "2b", 0, 0, 0.5], ["Sn", "2d", 0, 0.5, 0.75], ["O", "8g", 0.1109, 0.2605, 0.6224]], "relaxed_in": "r²SCAN+U (U = 1.7 eV on Mn)", "starting_structure": "a calculated one from the Alexandria database"}, "values": {"band_gap_eV": 2.62, "gap_type": "direct", "least_direct_gap_eV": 2.62, "band_gap_with_spin_orbit_eV": 2.62, "sizes_of_the_largest_moments_within_atomic_spheres_μB": {"Mn": 4.05}}, "ground_state": {"method": "r²SCAN+U", "program": "dft", "energy_above_hull_meV_per_atom": 31, "band_gap_eV": 1.81, "band_gap_with_spin_orbit_eV": 1.8, "magnetic_order": "antiferromagnetic"}, "notes_on_the_results": {"notes": ["Spin–orbit coupling doesn't change the gap in r²SCAN+U on this structure, and so is taken not to change HSE06's."]}, "run_times": {"this_property": ["HSE06 single point with band energies (16 atoms, 30 k-points, bands at 4 k-points, spin-polarised): 97 s on 16 vCPUs (Intel Xeon)."]}}